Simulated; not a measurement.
{"material": "Pm-3m VIr₃(100) on I4/mmm TiGa₃(001)", "family": "joints between two conductors", "design": {"substrate": "TiGa3", "film": "VIr3", "fit": 1}, "method": "One abrupt interface between two stoichiometric slabs in vacuum, at 0 K, with the film strained to the substrate. Each crystal was relaxed beforehand in r²SCAN+rVV10 in VASP. The learned potential PET-MAD ranked its faces and endings, and with D3 chose the arrangement, and but for a ferromagnet set the film's thinning and inner displacements and each slab's far face, which DFT holds as they are. r²SCAN+rVV10 in our DFT code (PAW, 480 eV, dipole correction) relaxed up to 6 Å on each side of the interface, and the same atoms of each slab alone, for up to three pairs of endings. The values are those of the pair with the highest work of separation less what its two cuts cost in the potential.", "check_against_measurements": {"summary": "The works were compared with published values for 30 pairs. The 6 pairs of solid elements, whose values rest on estimated surface energies, were 0.27 J/m² off (root mean square), but the 24 of a metal on a carbide, nitride or boride, mostly measured as liquid drops and then raised by 28% (the median by which the solid metals' calculated surface energies exceed their liquids' measured surface tensions), were 1.3 J/m² too high on average, and their differences hardly beat predicting none (1.15 against 1.26 J/m²). The work functions of 41 faces, nearly all of elements, were 0.31 eV off, and 0.11 eV too low on average. Works between other compounds, and the distance, are unchecked. About a fifth of the library was added after this comparison: most of its magnets, ordered alloys and semimetals, every crystal of over 24 atoms, and those with Pr, Nd or a noble gas.", "properties": {"work of separation": {"bar": "missed, with an error in a change of 1.18 J/m², against a bar of 0.45 and 1.44 for predicting no change", "least_change_taken_as_resolved": "1.45 J/m²"}, "contact potential": {"bar": "missed, with an error in a change of 0.41 eV, against a bar of 0.30 and 0.82 for predicting no change", "least_change_taken_as_resolved": "0.45 eV"}}}, "known_limit": "Where a line on other endings gives only their values, their warnings weren't printed. Such an ending may have a field, charge in its bands, next to no gap or rearranged atoms, as about half of those in a test of junctions did.", "warnings": ["Nothing tests whether the two crystals would react, or whether this interface could be grown. Other faces, endings or oxygen contents can give very different values."], "substrate": {"formula": "TiGa3", "space_group": "I4/mmm", "lattice_lengths_A": [3.751, 3.751, 8.709], "face": "(001)", "cells_in_the_ending": 1, "outer_planes_before_relaxing": "TiGa, Ga₂ at 2.2 Å", "bare_work_function_eV": 4.32}, "film": {"formula": "VIr3", "space_group": "Pm-3m", "lattice_lengths_A": [3.8, 3.8, 3.8], "face": "(100)", "cells_in_the_ending": 1, "outer_planes_before_relaxing": "VIr, Ir₂ at 1.9 Å", "bare_work_function_eV": 5.25}, "fit": "1 cell of VIr₃(100) on 1 of TiGa₃(001), with [001] along [100], in 14.1 Å² and 28 atoms; the film is strained by −1.3% and −1.3% in the plane and +1.0% along its normal", "values": {"work_of_separation_J_per_m2": 5.86, "shortest_distance_across_A": 2.59, "contact_potential_eV": 0.93}, "standard_errors": {"work_of_separation_J_per_m2": 0.1, "contact_potential_eV": 0.14, "shortest_distance_across_A": 0.02}, "definitions": {"work_of_separation_J_per_m2": "The energy to part the interface into two relaxed slabs, with the film still strained.", "shortest_distance_across_A": "The shortest distance between an atom of the substrate and one of the film.", "contact_potential_eV": "The film's work function less the substrate's, on the bare faces that join.", "standard_errors": "Rough allowances for tied endings, a field in a slab or charge in r²SCAN's bands. They aren't statistical, and leave out the method's own error."}, "search": ["the learned potential PET-MAD, with D3's dispersion, relaxed 32 placings of 4 pairs of endings, and has a work of separation of 6.06 J/m² for this one", "TiGa₃ ends, before relaxing and in one cell of its face, in TiGa, Ga₂ at 2.2 Å", "VIr₃ ends, before relaxing and in one cell of its face, in VIr, Ir₂ at 1.9 Å"], "other_endings": ["in the same DFT with VIr₃ ending in Ir₂, VIr at 1.9 Å, which ranks 0.14 J/m² behind: contact potential +0.91 eV and work of separation 5.73 J/m²", "in the same DFT with TiGa₃ ending in Ga₂, TiGa at 2.2 Å, which ranks 0.18 J/m² behind: contact potential +0.65 eV and work of separation 5.67 J/m²", "another pair of endings ties with the first, in this ranking or in the potential's alone, so its values could have come first"], "bonding": "shortest distance across 2.59 Å (Ir–Ga, the film's atom first); contacts within 1.17 times their covalent radii and 0.7 Å of both atoms' shortest: Ir–Ga 14.2 per nm² at 2.59 Å, V–Ga 14.2 per nm² at 2.68 Å, Ir–Ti 14.2 per nm² at 2.82 Å, V–Ti 14.2 per nm² at 2.91 Å", "structure": {"cell_A": [[3.751, 0.0, 0.0], [0.0, 3.751, 0.0], [0.0, 0.0, 40.32]], "symbols": "Ga Ga Ti Ga Ga Ga Ti Ga Ga Ga Ti Ga Ir Ir V Ir Ir Ir V Ir Ir Ir V Ir Ir Ir V Ir", "substrate_atoms": 12, "positions_from_the_learned_potential_A": [[1.88, 0.0, 7.05], [0.0, 1.88, 7.06], [0.0, 3.75, 9.3], [1.88, 1.87, 9.19], [0.0, 1.88, 11.4], [1.88, 0.0, 11.4], [1.88, 1.88, 13.54], [0.0, 3.75, 13.61], [1.88, 0.0, 15.73], [0.0, 1.88, 15.72], [3.75, 3.75, 17.84], [1.88, 1.88, 18.15], [0.01, 0.01, 33.27], [1.88, 1.89, 33.27], [1.88, 0.01, 31.51], [0.0, 1.88, 31.46], [0.0, 0.01, 29.53], [1.88, 1.88, 29.53], [1.88, 0.01, 27.63], [0.0, 1.88, 27.63], [0.0, 0.01, 25.71], [1.88, 1.88, 25.71], [1.88, 0.0, 23.84], [0.0, 1.89, 23.79], [0.0, 0.01, 21.87], [1.88, 1.88, 21.86], [1.88, 0.01, 20.07], [0.01, 1.88, 19.92]], "relaxed_positions_A": [[1.88, 0.0, 7.05], [0.0, 1.88, 7.06], [0.0, 3.75, 9.3], [1.88, 1.87, 9.19], [0.0, 1.88, 11.4], [1.88, 0.0, 11.4], [1.88, 1.88, 13.58], [0.0, 3.75, 13.62], [1.88, 0.0, 15.8], [0.0, 1.88, 15.8], [3.75, 3.75, 17.92], [1.88, 1.88, 18.23], [0.01, 0.0, 33.35], [1.88, 1.88, 33.35], [1.88, 0.0, 31.6], [0.0, 1.88, 31.55], [0.0, 0.01, 29.62], [1.88, 1.88, 29.62], [1.88, 0.0, 27.72], [0.0, 1.88, 27.72], [0.0, 0.01, 25.8], [1.88, 1.88, 25.8], [1.88, 0.0, 23.93], [0.0, 1.88, 23.88], [0.0, 0.0, 21.96], [1.88, 1.88, 21.93], [1.88, 0.0, 20.14], [0.0, 1.88, 20.02]], "largest_force_eV_per_A": 0.016}, "run_times": ["structure search with the learned potential PET-MAD and D3 (28 atoms): 89 s on 16 vCPUs (AMD EPYC).", "r²SCAN+rVV10 relaxation of a slab in our DFT code, 7 runs (12 to 28 atoms): 13 to 62 s each on 16 vCPUs (AMD EPYC, Intel Xeon).", "r²SCAN+rVV10 single point of a slab in our DFT code, 7 runs (12 to 28 atoms): 15 to 160 s each on 16 vCPUs (AMD EPYC, Intel Xeon)."]}